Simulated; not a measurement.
{"formula": "Cs2KYF6", "space_group": "Fm-3m", "property": "Seebeck coefficient against doping and temperature", "of": {"carriers": "holes"}, "method": {"name": "Boltzmann equation at a constant relaxation time, on HSE06's bands with spin–orbit coupling, as our own script fitted them to its levels and r²SCAN's", "program": "The DFT code and BoltzTraP2 26.3.1", "known_error": "In our only tests with gaps over 1 eV in r²SCAN, on three oxides and TiCoSb, whose gaps reach 2.2 eV, it fell short of all 14 measured coefficients, typically by a third."}, "notes": ["BoltzTraP2 interpolated the bands from 36 k-points that symmetry leaves distinct, and misses further points near the edges by about 2 meV.", "Each mass is that of one parabolic band with as many holes and the same conductivity or Seebeck coefficient.", "While one sign of carrier conducts, the coefficient depends on how the relaxation time changes with energy, and not on its length. The second set of values has scattering in proportion to the density of states, which in doped crystals missed measurements by more, nearly always falling short, and sometimes had the wrong sign.", "Doping only moves the Fermi level in the static crystal's bands, which is crude at 10²¹ per cm³. Phonon drag and polarons are left out, and whether the crystal can be so doped or so heated isn't calculated.", "The remaining notes are on the crystal's structure and ground state.", "The gap of a halide in r²SCAN is typically 25 to 35% too narrow, by our tests."], "caution": "Some of these results are doubtful; see the notes after them.", "values": {"net_doping_per_cm3": [1e+18, 1e+19, 1e+20, 1e+21], "seebeck_coefficient_microvolt_per_K": {"300 K": [868, 670, 472, 274], "600 K": [926, 727, 529, 331], "900 K": [953, 755, 557, 358]}, "seebeck_coefficient_with_scattering_by_density_of_states_microvolt_per_K": {"300 K": [837, 639, 441, 247], "600 K": [922, 724, 526, 329], "900 K": [962, 764, 565, 368]}, "conductivity_over_relaxation_time_1e18_per_ohm_m_s": {"300 K": [0.0016, 0.016, 0.16, 1.6], "600 K": [0.0011, 0.011, 0.11, 1.1], "900 K": [0.00088, 0.0088, 0.088, 0.87]}, "fermi_level_below_the_valence_band_top_eV": {"300 K": [-0.21, -0.15, -0.09, -0.03], "600 K": [-0.47, -0.35, -0.23, -0.11], "900 K": [-0.74, -0.56, -0.38, -0.2]}, "conductivity_mass_in_electron_masses": {"300 K": [17, 17, 17, 18], "600 K": [25, 25, 25, 26], "900 K": [32, 32, 32, 32]}, "seebeck_mass_in_electron_masses": {"300 K": [18, 18, 18, 18], "600 K": [14, 14, 14, 14], "900 K": [12, 12, 12, 12]}, "highest_power_factor_over_relaxation_time_1e10_W_per_m_K2_s": {"300 K": 12, "600 K": 12, "900 K": 11}, "doping_at_that_power_factor_per_cm3": {"300 K": 1e+21, "600 K": 1e+21, "900 K": 1e+21}, "seebeck_coefficient_at_that_power_factor_microvolt_per_K": {"300 K": 274, "600 K": 331, "900 K": 358}, "gap_of_these_bands_eV": 8.76}, "structure": {"cell": {"a": 9.436}, "sites": [["Cs", "8c", 0.25, 0.25, 0.25], ["K", "4a", 0, 0, 0], ["Y", "4b", 0.5, 0.5, 0.5], ["F", "24e", 0.2704, 0, 0]], "relaxed_in": "r²SCAN", "starting_structure": "a measured one from the Crystallography Open Database"}, "ground_state": {"method": "r²SCAN", "program": "dft", "energy_above_hull_meV_per_atom": 0, "magnetic_order": "none"}, "notes_on_the_results": {"notes": ["The holes are so heavy that they may hop rather than move in bands, which the calculation assumes.", "The bands are r²SCAN's, corrected by a fit to HSE06's own levels at 36 k-points. Near the edges the fit misses a point that is left out of it by about 2 meV, on average.", "The bands have a gap of 8.76 eV, against a gap of 7.55 eV in r²SCAN with spin–orbit coupling.", "Within 0.3 eV of their top, the valence bands have maxima at Γ (one valley, shared by 2 bands), at Γ (one valley, shared by 3 bands, 0.03 eV lower), at X (3 valleys, 0.12 eV lower), at Γ (one valley, 0.16 eV lower) and further off at other points. Valleys with a barrier of under 15 meV between them count as one.", "The highest power factor is sought among the dopings of 10¹⁷ to 10²¹ per cm³ that give the coefficient the carriers' own sign, and leave the Fermi level within 0.5 eV of the gap. At 300, 600 and 900 K it is still rising at one of those limits."]}, "run_times": {"this_property": ["r²SCAN+SOC single point with band energies, 2 runs (10 atoms, 4×4×4 k-mesh): 7 s (bands at 16 k-points) and 11 s (bands at 38 k-points) on 16 vCPUs (AMD EPYC).", "r²SCAN+SOC single point with band energies, 2 runs (10 atoms, 4×4×4 k-mesh): 13 s (bands at 4 k-points) and 15 s (bands at 10 k-points) on 4 vCPUs (AMD EPYC).", "Gaussian-process model of a hybrid's correction to the bands, 3 runs: 1 s each on 4 vCPUs, summing to 3 s.", "HSE06+SOC single point with band energies, 2 runs (10 atoms, 3×3×3 k-mesh, light settings): 44 s (bands at 12 k-points) and 58 s (bands at 20 k-points) on 16 vCPUs (AMD EPYC).", "BoltzTraP2, band interpolation and Boltzmann transport (10 atoms, 17 bands, 36 irreducible k-points): 8 s on 4 vCPUs (Intel Xeon).", "BoltzTraP2, band interpolation and search for valleys (10 atoms, 17 bands, 36 irreducible k-points): 3 s on 4 vCPUs (Intel Xeon).", "Together these used 35 vCPU-minutes."]}}